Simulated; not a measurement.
{"formula": "Sr3(PO4)2", "space_group": "R-3m", "property": "the bulk modulus, at the volume where the RPA's energy is least", "method": {"name": "the RPA on the bulk modulus, starting from the crystal as relaxed in r²SCAN", "program": "VASP 6.6.1; our DFT code", "by_quantity": ["bulk modulus: RPA"], "in_general": "Exact exchange plus correlation in the random-phase approximation (RPA), on r²SCAN's orbitals (usually PBEsol's with Na), at five volumes, without vibrations. The ground state's method gives the curve's shape. Against measurements listed by Goldzak et al. (2022) and Levämäki et al. (2014), it missed on average by 2% for seven simple insulators, 4% for ten nonmagnetic transition metals and 7% for five soft metals. r²SCAN missed by 3, 8 and 6%. VASP gives the exchange and correlation energies, or our DFT code for a soft metal, and the other repeats them only in a separate check. Our own scripts choose the cells, combine and extrapolate the runs, and fit the curve.", "caveats": ["The error is judged from the energies' scatter and their changes with the settings, and from the error of the volume, on which a modulus depends steeply. It leaves out the RPA's own error."]}, "notes": ["VASP calculated the energy by the RPA, with exact exchange, on r²SCAN's orbitals, at 10.47, 11.57, 12.79, 14.14 and 15.62 Å³ per atom. The cell's shape changes as it does under a slight pressure in r²SCAN. At each volume, r²SCAN relaxed the atoms.", "The error is judged from the energies' scatter and their changes with the settings, and from the error of the volume, on which a modulus depends steeply. It leaves out the RPA's own error. The calculations went as far as 27 k-points, with reduced cutoffs on the finest mesh."], "values": {"bulk_modulus_by_the_RPA_in_GPa": 101}, "structure": {"cell": {"a": 5.391, "c": 19.821}, "sites": [["Sr", "3a", 0, 0, 0], ["Sr", "6c", 0, 0, 0.2066], ["P", "6c", 0, 0, 0.4067], ["O", "6c", 0, 0, 0.3294], ["O", "18h", 0.156, 0.844, 0.5668]], "relaxed_in": "r²SCAN", "starting_structure": "a measured one from the Crystallography Open Database"}, "notes_on_the_results": {"notes": ["Bulk modulus by the RPA: 101 ± 8 GPa, at zero pressure and without vibrations. That is at 12.64 Å³ per atom, where its energy is least.", "From the same cells r²SCAN gives 96 GPa, at its own 12.79 Å³ per atom, and 103 at the RPA's volume. The two methods' own moduli differ by no more than the error, so this doesn't settle which is the larger.", "At those volumes the RPA's energy lies 171, 30, 0, 42 and 130 meV per atom above the lowest of them, and r²SCAN's figures are 191, 43, 0, 34 and 115.", "r²SCAN's curve is scaled and tilted to fit the RPA's energies, which scatter about it by 1.9 meV per atom. The symmetry is kept, so nothing here tests whether the crystal is stable."], "on_the_method": {"uncertainty_of_the_calculation": {"bulk modulus": "8 GPa"}}}, "run_times": {"this_calculation": ["Our DFT code, r²SCAN relaxation in a fixed cell, 7 runs (13 atoms, 245 k-points): from 4 s (2 steps) to 19 s (6 steps) on 16 vCPUs, summing to 70 s."]}}